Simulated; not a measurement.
{"formula": "SmOF", "space_group": "Pnma", "property": "refractive index and optical absorption", "method": {"name": "r²SCAN by independent particles, moved to HSE06's gap, without excitons, local fields, phonons or spin–orbit coupling", "program": "our DFT code", "known_error": "We have no test with 4f electrons held in the core, and in our tests on 54 other crystals with direct gaps over 1.2 eV, it missed the refractive index measured below the gap by 3% on average."}, "notes": ["The 4f electrons of Sm are held in the core, so every transition from or to them is missing, and the real crystal can absorb light below these onsets.", "The onsets share the error of HSE06's gap. In our tests on 19 crystals other than halides to which it gave over 6 eV, HSE06 missed the measured gap, mostly an edge of absorption, by 0.65 eV on average, and was usually too narrow.", "Coordinates of k are in the reciprocal axes of the conventional cell.", "The remaining notes are on the crystal's structure and ground state.", "Sm is calculated as trivalent, with its 4f electrons held in the core, so their moment and levels are left out. Its PAW file is pslibrary's, regenerated with an added f projector that was set by agreement with VASP.", "Sm's empty 4f level may really lie below the conduction band, and narrow the gap.", "The gap in r²SCAN is usually too narrow, unless a real 4f level lies inside it."], "values": {"refractive_index_at_long_wavelengths": 1.85, "electronic_permittivity": 3.43, "refractive_index_at_589_nm": 1.87, "refractive_index_at_589_nm_by_polarisation": {"along a": 1.87, "along b": 1.87, "along c": 1.88}, "birefringence_at_long_wavelengths": 0.007, "birefringence_at_589_nm": 0.007, "abbe_number": 57, "onset_of_direct_absorption_at_1_per_μm_eV": 7.0, "onset_above_band_gap_eV": 0.28, "onset_of_direct_absorption_at_10_per_μm_eV": 7.2, "direct_absorption_at_589_nm_per_μm": 0, "efficiency_of_an_ideal_solar_cell_0.5_μm_thick_by_direct_absorption_percent": 0.0}, "measured": ["Measured on SmOF (phase not stated): refractive index 1.82 (at 589 nm)."], "structure": {"cell": {"a": 6.166, "b": 3.758, "c": 6.846}, "sites": [["Sm", "4c", 0.2232, 0.25, 0.0999], ["O", "4c", 0.35, 0.25, 0.419], ["F", "4c", 0.4783, 0.25, 0.8376]], "relaxed_in": "r²SCAN", "starting_structure": "a calculated one from the Open Quantum Materials Database"}, "ground_state": {"method": "r²SCAN", "program": "our DFT code", "energy_above_hull_meV_per_atom": 35, "magnetic_order_without_4f_moments": "none"}, "notes_on_the_results": {"notes": ["Every transition is moved up by 1.06 eV, which makes the least direct gap 6.82 eV, as in HSE06. The band gap in HSE06 is 6.72 eV, and without phonons nothing is absorbed between the two.", "The transition across r²SCAN's least direct gap, at a point near k = (0, 0.29, 0), is weak: its Kane energy 2|p|²/m is 0.08 eV, as a mean over polarisations (0.00 along a, 0.00 along b and 0.25 along c). The first transition at that point whose mean Kane energy is 1 eV or more lies 0.99 eV higher.", "Some polarisation reaches 1 per μm at 6.98 eV, and at 7.22 eV all of them do, a spread of 0.24 eV. By axis, it is first reached at 6.98 eV along a, 7.22 eV along b and 7.11 eV along c.", "Up to 14 eV, the mean ε₂, smoothed by 0.1 eV, has a peak of 8.1 at 11.0 eV.", "The remaining notes are on the crystal's structure and ground state.", "The crystal lies 35 meV per atom above another structure of this formula, one from the Materials Project in space group R-3m."]}, "run_times": {"this_property": ["Our DFT code, HSE06 single point with band energies (12 atoms, 45 k-points, bands at 9 k-points): 1.9 min on 16 vCPUs (AMD EPYC).", "Our DFT code, r²SCAN single point with independent-particle optics (12 atoms, 108 k-points, 106 bands, k·p interpolation between the k-points): 53 s on 4 vCPUs (AMD EPYC).", "Our DFT code, r²SCAN single point with independent-particle optics (12 atoms, 108 k-points, 1 k-point for the optics, 45 empty bands): 19 s on 4 vCPUs (AMD EPYC).", "Together these used 35 vCPU-minutes."]}}